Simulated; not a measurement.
{"material": "amorphous SiO₂/largely crystalline HfO₂ with an oxide layer of Pa, at 3.6×10¹⁴ cations/cm²", "family": "thinner and thicker dipole layers between amorphous silica and largely crystalline hafnia", "design": {"dopant": "Pa", "codopant": null, "share": 50, "cations": 4}, "added_cations_1e14_per_cm2": {"Pa": 3.63}, "method": "Learned potentials made this structure. NEP89 quenched the two films, and PET-MAD relaxed them, and then, with every mass set to 25 u, melted the middle of the stack at 5000 K, held it at 3200 K for 4.5 ps, cooled it to 1400 K in 9 ps and then to 100 K, and relaxed it. r²SCAN at 500 eV (PAW, Γ point, dipole correction) then relaxed it for up to 12 steps, towards 0.12 eV/Å. Atoms tagged 0 stayed where the potentials put them, and those tagged 2 moved as one body. The undoped stacks' and crystalline oxides' values were calculated beforehand in the DFT code, with the same PAW files. A threshold shift is the vacuum step of a blank, which is the same stack with a layer of HfO₂, less this stack's. The blank's layer has as many cations as this one. What HSE06 adds to the blank is taken from a blank with eight. No cell was tested for whether bonds still join the silica to the hafnia.", "check_against_measurements": "At this dose the method failed its check. With La, Al and Y, mean shifts from the blank were 0.165 V off, where predicting no shift gives 0.166, though the three came out in the measured order. From the stack with no layer, which wasn't the check's zero, they were 0.05 V off. The measured values were interpolated or scaled from other doses, and the other elements and quantities are unchecked at this one. No measured shift was compared for Pa.", "limits": "There is no silicon channel, gate metal or fixed charge, and the layer was put at the interface by hand. The potentials have no explicit long-range electrostatics. PET-MAD's energies favour large dipoles more than r²SCAN's do, so it probably exaggerates differences between layers. The slab's free faces can set its gap. The melt's height is fixed by an assumed volume for each oxide, which the added thickness mostly repeats.", "note": "This is one small glass. Its step scatters from glass to glass by 0.6 to 1.2 V, depending on the layer, so only the mean of many is a prediction. A state's shares are as the DFT code divides it among the atoms, and another division would give other shares.", "zero_of_the_shifts": "The blank only adds HfO₂ to HfO₂, which should shift nothing, yet its vacuum step lies 0.21 ± 0.05 V from that of the stack with no layer, for an unknown cause. So the zero of these shifts is unsure by about that much, and those from the blank were mostly more negative than the measured ones.", "threshold_shift_of_all_cells_V": {"mean": -0.233, "standard_error": 0.067, "cells": 126, "mean_from_the_stack_with_no_layer": -0.027}, "r2SCAN": {"vacuum_step_hafnia_less_silica_eV": -0.749, "slab_gap_eV": 2.918, "highest_filled_state_shares": {"O": 0.93, "Si": 0.0, "Hf": 0.03, "Pa": 0.04}, "lowest_empty_state_shares": {"O": 0.11, "Si": 0.0, "Hf": 0.02, "Pa": 0.87}, "threshold_shift_V": -0.983, "largest_force_left_eV_per_angstrom": 0.091, "dopants": {"Pa": {"effective_coordination_number": 5.05, "oxygen_bond_angstrom": 2.164, "share_of_its_oxygens_on_Si": 0.14, "share_of_its_oxygens_on_Hf": 0.91}}, "Si_O_Si_bridges": 42, "oxygens_on_one_Si": 11, "O_O_bonds": 0}, "structure_from_the_learned_potentials": {"cell_angstrom": [10.5, 10.5, 28.0], "elements": "O O O O Si O O Si Si Si O O Si O O O O Si Si O O O O O Si Si O Si O O O O O Si Si Si O Si Si Si Si O O O O O O Si O O O O O O O O O O Si Si Si O O Si O O Si O O O Si O O O O O Hf O O Hf O O O O Hf O O O O O O O Hf O Hf O Hf O O Hf O O Hf Hf Hf Hf O Hf Hf O O Hf O O Hf O O O O O O Hf Hf O Hf O O O O O Hf Hf Hf O O Hf O Hf O O Hf O O O O O Pa O Pa O O O O Pa O Pa O O", "tags": "10110100000110001001000101100101011111111000110110010101111011101001000121111222212212211111221112221112111221121212212121112112121222221221122211111111111111", "positions_angstrom": [[2.531, 5.965, 10.289], [8.428, 9.501, 7.335], [1.318, 2.636, 9.44], [5.016, 0.408, 15.328], [6.46, 1.243, 5.859], [8.177, 6.744, 11.288], [7.334, 5.438, 5.576], [0.918, 10.482, 6.373], [5.293, 10.36, 8.104], [8.407, 6.592, 6.034], [3.147, 2.494, 5.942], [7.76, 1.462, 16.517], [7.81, 8.311, 11.141], [2.041, 4.934, 5.912], [6.105, 4.55, 7.826], [6.341, 0.931, 7.451], [5.239, 10.28, 9.763], [0.314, 2.493, 8.186], [7.405, 8.448, 8.031], [2.328, 0.271, 9.685], [0.814, 1.424, 7.096], [8.409, 8.034, 5.204], [5.873, 8.886, 7.642], [4.949, 5.203, 10.048], [0.693, 5.272, 6.78], [4.989, 9.182, 11.017], [7.26, 9.28, 17.101], [3.574, 0.929, 5.987], [9.287, 2.164, 8.579], [6.586, 2.706, 9.648], [3.861, 0.274, 7.463], [4.189, 9.953, 12.201], [2.281, 0.068, 5.475], [1.135, 9.713, 9.203], [8.239, 5.473, 15.681], [7.913, 4.257, 13.236], [9.292, 4.72, 12.463], [1.242, 6.617, 9.579], [9.515, 0.304, 11.202], [9.138, 5.441, 11.016], [1.331, 1.535, 13.01], [7.872, 6.982, 7.526], [10.147, 10.115, 5.425], [5.003, 0.852, 5.189], [6.352, 8.654, 11.728], [1.348, 8.228, 9.788], [0.218, 3.897, 7.445], [8.232, 2.715, 9.719], [7.974, 4.27, 16.727], [9.927, 5.966, 6.009], [1.153, 6.205, 8.008], [4.306, 7.857, 10.365], [7.592, 0.254, 5.199], [2.338, 1.99, 11.796], [3.555, 4.084, 7.953], [8.462, 1.539, 10.887], [4.256, 6.156, 12.393], [8.68, 4.261, 9.987], [2.536, 1.85, 10.165], [6.264, 4.364, 6.194], [4.014, 6.312, 10.827], [10.305, 10.398, 9.834], [10.484, 6.055, 10.399], [4.898, 4.13, 8.866], [0.039, 0.852, 12.323], [6.743, 2.852, 5.744], [3.355, 4.049, 6.327], [4.008, 2.592, 9.926], [0.94, 9.397, 7.577], [4.732, 4.597, 5.639], [8.635, 9.6, 5.726], [7.677, 8.607, 9.572], [4.517, 9.516, 20.996], [8.533, 0.602, 19.102], [0.586, 4.159, 19.186], [0.647, 8.465, 18.046], [4.239, 4.334, 17.342], [7.286, 0.77, 22.755], [1.988, 9.515, 20.789], [0.746, 2.517, 22.378], [7.286, 7.772, 22.767], [5.945, 7.381, 18.575], [7.286, 4.265, 22.762], [4.843, 4.271, 22.804], [3.73, 9.694, 14.177], [4.842, 7.765, 22.806], [4.522, 2.519, 20.99], [2.357, 5.042, 14.34], [5.466, 2.743, 16.598], [2.015, 5.203, 16.955], [3.251, 4.094, 19.086], [0.528, 2.824, 16.791], [5.991, 2.517, 22.384], [9.764, 9.516, 20.998], [6.53, 1.827, 14.869], [6.65, 0.918, 13.01], [6.42, 9.373, 18.911], [4.844, 0.769, 22.806], [7.237, 6.025, 20.806], [5.99, 9.516, 22.387], [5.923, 4.62, 18.372], [9.626, 6.157, 18.053], [1.709, 2.618, 18.652], [0.741, 6.017, 22.38], [0.894, 4.354, 15.434], [2.378, 9.468, 18.487], [8.368, 4.23, 19.257], [3.403, 7.767, 21.275], [5.986, 6.018, 22.387], [10.126, 10.374, 15.82], [5.06, 8.199, 14.723], [8.65, 7.769, 21.289], [3.196, 0.803, 19.099], [7.236, 9.518, 20.802], [5.722, 7.759, 16.548], [4.52, 6.019, 20.987], [10.098, 4.271, 22.809], [6.843, 3.992, 12.047], [2.039, 7.77, 22.753], [5.086, 2.769, 13.658], [9.766, 6.02, 20.994], [4.414, 0.923, 17.215], [3.668, 6.478, 14.255], [0.786, 0.652, 18.137], [3.406, 4.268, 21.272], [3.017, 2.475, 17.008], [0.901, 2.56, 14.214], [1.993, 2.52, 20.789], [2.928, 7.681, 19.161], [2.039, 4.264, 22.746], [1.161, 1.082, 15.938], [3.408, 0.767, 21.273], [8.654, 4.269, 21.287], [10.099, 0.768, 22.807], [9.769, 2.521, 20.995], [0.744, 9.515, 22.379], [2.656, 10.274, 16.506], [8.656, 0.768, 21.284], [2.039, 0.765, 22.743], [7.506, 6.717, 16.494], [7.593, 6.052, 18.594], [1.99, 6.024, 20.794], [10.097, 7.765, 22.811], [7.241, 2.523, 20.8], [4.629, 9.322, 17.708], [2.584, 8.081, 14.161], [9.411, 9.806, 17.685], [8.058, 2.955, 14.156], [7.35, 2.693, 18.139], [7.432, 5.442, 14.26], [8.841, 9.42, 11.734], [2.093, 0.485, 14.009], [4.576, 6.032, 16.176], [1.014, 6.122, 18.678], [8.336, 8.033, 19.192], [5.687, 2.23, 11.798], [9.816, 5.516, 15.322], [5.912, 0.917, 18.623]]}, "structure_after_r2SCAN": {"cell_angstrom": [10.5, 10.5, 28.0], "elements": "O O O O Si O O Si Si Si O O Si O O O O Si Si O O O O O Si Si O Si O O O O O Si Si Si O Si Si Si Si O O O O O O Si O O O O O O O O O O Si Si Si O O Si O O Si O O O Si O O O O O Hf O O Hf O O O O Hf O O O O O O O Hf O Hf O Hf O O Hf O O Hf Hf Hf Hf O Hf Hf O O Hf O O Hf O O O O O O Hf Hf O Hf O O O O O Hf Hf Hf O O Hf O Hf O O Hf O O O O O Pa O Pa O O O O Pa O Pa O O", "tags": "10110100000110001001000101100101011111111000110110010101111011101001000121111222212212211111221112221112111221121212212121112112121222221221122211111111111111", "positions_angstrom": [[2.537, 5.958, 10.262], [8.428, 9.501, 7.335], [1.32, 2.639, 9.435], [5.064, 0.236, 15.164], [6.46, 1.243, 5.859], [8.198, 6.722, 11.296], [7.334, 5.438, 5.576], [0.918, 10.482, 6.373], [5.293, 10.36, 8.104], [8.407, 6.592, 6.034], [3.147, 2.494, 5.942], [7.814, 1.323, 16.352], [7.805, 8.281, 11.136], [2.041, 4.934, 5.912], [6.105, 4.55, 7.826], [6.341, 0.931, 7.451], [5.255, 10.289, 9.773], [0.314, 2.493, 8.186], [7.405, 8.448, 8.031], [2.307, 0.262, 9.656], [0.814, 1.424, 7.096], [8.409, 8.034, 5.204], [5.873, 8.886, 7.642], [4.968, 5.212, 10.027], [0.693, 5.272, 6.78], [4.982, 9.141, 10.994], [7.286, 9.123, 16.884], [3.574, 0.929, 5.987], [9.287, 2.164, 8.579], [6.544, 2.719, 9.545], [3.861, 0.274, 7.463], [4.146, 9.874, 12.164], [2.281, 0.068, 5.475], [1.118, 9.7, 9.191], [8.264, 5.303, 15.506], [7.936, 4.078, 13.093], [9.307, 4.601, 12.353], [1.244, 6.615, 9.572], [9.461, 0.293, 11.116], [9.137, 5.419, 10.96], [1.34, 1.451, 12.888], [7.872, 6.982, 7.526], [10.147, 10.115, 5.425], [5.003, 0.852, 5.189], [6.337, 8.6, 11.703], [1.343, 8.224, 9.792], [0.218, 3.897, 7.445], [8.187, 2.733, 9.66], [7.98, 4.125, 16.568], [9.927, 5.966, 6.009], [1.153, 6.205, 8.008], [4.321, 7.849, 10.268], [7.592, 0.254, 5.199], [2.396, 1.946, 11.75], [3.555, 4.084, 7.953], [8.377, 1.516, 10.811], [4.27, 6.187, 12.329], [8.644, 4.281, 9.9], [2.546, 1.839, 10.118], [6.264, 4.364, 6.194], [4.023, 6.319, 10.768], [10.255, 10.37, 9.76], [10.487, 6.038, 10.374], [4.898, 4.13, 8.866], [0.023, 0.878, 12.17], [6.743, 2.852, 5.744], [3.355, 4.049, 6.327], [4.02, 2.568, 9.873], [0.94, 9.397, 7.577], [4.732, 4.597, 5.639], [8.635, 9.6, 5.726], [7.685, 8.586, 9.569], [4.556, 9.314, 20.772], [8.495, 0.369, 18.871], [0.658, 4.002, 19.009], [0.713, 8.243, 17.818], [4.276, 4.154, 17.138], [7.325, 0.568, 22.532], [2.027, 9.312, 20.566], [0.785, 2.314, 22.154], [7.325, 7.57, 22.543], [6.022, 7.247, 18.399], [7.325, 4.063, 22.538], [4.882, 4.068, 22.58], [3.652, 9.541, 14.147], [4.882, 7.562, 22.583], [4.56, 2.316, 20.767], [2.379, 4.858, 14.178], [5.511, 2.556, 16.437], [2.056, 5.024, 16.8], [3.305, 3.875, 18.873], [0.536, 2.656, 16.645], [6.03, 2.315, 22.16], [9.804, 9.314, 20.775], [6.577, 1.629, 14.712], [6.662, 0.754, 12.854], [6.451, 9.27, 18.706], [4.883, 0.567, 22.583], [7.276, 5.823, 20.582], [6.029, 9.314, 22.164], [5.96, 4.437, 18.176], [9.665, 5.972, 17.868], [1.732, 2.438, 18.449], [0.78, 5.815, 22.156], [0.919, 4.195, 15.287], [2.435, 9.273, 18.261], [8.402, 4.025, 19.046], [3.442, 7.565, 21.051], [6.024, 5.816, 22.164], [10.121, 10.157, 15.689], [5.014, 8.059, 14.599], [8.689, 7.566, 21.065], [3.209, 0.617, 18.872], [7.275, 9.316, 20.578], [5.773, 7.618, 16.377], [4.559, 5.817, 20.764], [10.137, 4.068, 22.585], [6.861, 3.815, 11.911], [2.078, 7.568, 22.53], [5.157, 2.628, 13.533], [9.805, 5.818, 20.77], [4.42, 0.772, 17.021], [3.636, 6.35, 14.178], [0.812, 0.425, 17.927], [3.445, 4.066, 21.048], [3.022, 2.297, 16.777], [0.906, 2.444, 14.102], [2.032, 2.317, 20.566], [2.952, 7.476, 18.929], [2.078, 4.062, 22.523], [1.126, 0.9, 15.779], [3.447, 0.565, 21.049], [8.693, 4.067, 21.063], [10.138, 0.566, 22.583], [9.808, 2.318, 20.771], [0.784, 9.312, 22.156], [2.701, 10.095, 16.247], [8.695, 0.566, 21.06], [2.078, 0.563, 22.52], [7.544, 6.562, 16.297], [7.62, 5.839, 18.37], [2.029, 5.821, 20.57], [10.136, 7.563, 22.587], [7.28, 2.321, 20.577], [4.644, 9.157, 17.524], [2.511, 7.924, 14.138], [9.451, 9.493, 17.536], [8.108, 2.767, 13.987], [7.374, 2.492, 17.974], [7.426, 5.249, 14.11], [8.822, 9.418, 11.706], [2.027, 0.33, 13.849], [4.622, 5.869, 16.022], [1.054, 5.949, 18.495], [8.44, 7.903, 18.932], [5.701, 2.068, 11.68], [9.84, 5.36, 15.145], [5.895, 0.766, 18.435]]}, "run_times": ["melt and quench of 2 cells with the learned potential PET-MAD, 64 runs (158 atoms): 2,570 to 5,644 s each on 4 vCPUs (AMD EPYC, Intel Xeon).", "r²SCAN relaxation, 128 runs (158 atoms): 248 to 4,506 s each on 16 vCPUs (AMD EPYC, Intel Xeon).", "HSE06 single point, 4 runs (158 atoms): 393 to 903 s each on 16 vCPUs (AMD EPYC, Intel Xeon)."]}